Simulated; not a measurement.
{"material": "amorphous Ge₄₀As₂₆Se₃₄", "nominal_atomic_percent": {"As": 26.0, "Ge": 40.0, "Se": 34.0}, "how_its_cells_were_made": "A learned potential (a NEP) cooled 6 melts of about 100 atoms (starting temperature 1200 K) at 0.7 K/ps, under 0.3 GPa, and another, PET-MAD, annealed them. VASP, in r²SCAN+rVV10 without spin, then relaxed each glass's atoms and volume at 0 K. The melts were cooled under a load, which was chosen to bring six trial glasses near their measured densities. So fast a quench leaves more disorder than a real glass has, and the composition may really crystallise or unmix.", "cells": 6, "density": {"method": "The volume that VASP's r²SCAN+rVV10 gave after the learned potential's quench.", "known_error": "It was about 4% under the measured density in 32 chalcogenide glasses and films.", "g_per_cm3": 4.77}, "thermal_conductivity": {"method": "Calculated by the harmonic theory of Allen and Feldman, in r²SCAN+rVV10 without spin, by our plane-wave PAW DFT code. That relaxed each cell's atoms again at its volume, to 0.003 eV/Å, and found its force constants by perturbation theory, at 300 eV and Γ. They were interpolated to 4×4×4 wavevectors, with the long-ranged forces of the Born charges. Those forces are left out in cell 6, where the filled and empty levels at that k-point, which may be a defect's, lie within 0.5 eV, and the levels there are smeared by 0.05 eV. A mode's diffusivity sums its couplings to the others by the heat flux, and we gave that sum's delta function a Gaussian's standard deviation of 0.45 to 0.47 meV, which is four spacings of the lower half of the modes. The modes have Bose–Einstein statistics, and the structure is frozen at every temperature. Anharmonicity, the long free paths of sound waves, any electrons' heat and a film's interfaces are left out.", "known_error": "It usually reads low, and it failed its check on changes. For about 35 chalcogenide glasses and films at room temperature, it gave a median of about 0.75 of the measured value, and 0.6 to 1.15 for eight in ten. Most bulk selenides read about 0.7, as did Ge₂Sb₂Te₅, the best-measured film, while one laboratory's films and two Te-rich glasses mostly read high. It followed the changes among bulk Ge–Ga–Se glasses, but among like tellurides it did worse than assuming none. Other temperatures are unchecked, and many such glasses soften or crystallise below 600 K.", "numerical_tests": "In tests on about ten chalcogenide cells, another k-point moved the value at 300 K by up to 4%, and the recommended 500 eV by about 1% at most. Leaving out the Born charges' forces lowered it by 2 to 6%. VASP's force constants, with our own sum, gave 7% more in one cell. Twice the atoms moved GeSe₂'s by −1 ± 3%.", "at_300_k_w_per_m_k": 0.204, "its_standard_error_over_the_cells": 0.002, "by_cell_at_300_k_w_per_m_k": {"1": 0.209, "2": 0.21, "3": 0.197, "4": 0.207, "5": 0.2, "6": 0.201}, "thermal_diffusivity_at_300_k_mm2_per_s": 0.137, "by_temperature_w_per_m_k": {"100 K": 0.179, "150 K": 0.193, "200 K": 0.199, "250 K": 0.202, "300 K": 0.204, "400 K": 0.206, "500 K": 0.207, "600 K": 0.207}}, "minimum_thermal_conductivity": {"method": "Cahill and Pohl's formula, for comparison, with the speeds of sound from Voigt's averages of VASP's r²SCAN+rVV10 elastic constants. For those a learned potential proposed how the ions follow a strain.", "known_error": "It reads high. For about 35 chalcogenides, the value at 300 K was a median 1.3 times the measured one, and 1.1 to 2.1 for eight in ten. Such cells' Young's moduli average about 14% under the measured ones, so the speeds are probably a little low.", "longitudinal_and_transverse_speeds_km_per_s": [3.03, 1.7], "at_300_k_w_per_m_k": 0.39, "at_high_temperature_w_per_m_k": 0.41}, "thermodynamics": {"method": "Our harmonic sums over the same r²SCAN+rVV10 modes of our DFT code, at constant volume.", "known_error": "They weren't checked against measurements. They leave out anharmonicity, expansion, the glass transition and the configurational entropy.", "heat_capacity_j_per_g_k": {"100 K": 0.221, "150 K": 0.27, "200 K": 0.293, "250 K": 0.306, "300 K": 0.313, "400 K": 0.321, "500 K": 0.324, "600 K": 0.326}, "vibrational_entropy_at_300_k_j_per_k_and_mole_of_atoms": 38.2, "zero_point_energy_mev_per_atom": 28.4}, "vibrations": {"method": "Our sums over the same harmonic r²SCAN+rVV10 modes and Allen–Feldman diffusivities of our DFT code, with the cells pooled. A participation ratio is 1 where all atoms share a mode's energy equally.", "known_error": "They weren't checked against measurements. In four cells of various glasses, VASP's wavenumbers agreed within about 5 cm⁻¹ (root mean square). So small a cell describes the lowest band poorly, and overstates a localised mode's participation ratio.", "columns": ["per cent of the modes", "their mean diffusivity in mm²/s", "per cent of the conductivity at 300 K", "their mean participation ratio at Γ", "per cent of the infrared intensity at Γ, by the Born charges of cells 1, 2, 3, 4 and 5"], "by_wavenumber_per_cm": {"0 to 20": [0.8, 1.002, 6.1, 0.21, 0.1], "20 to 40": [5.3, 0.398, 16.2, 0.42, 1.2], "40 to 60": [8.8, 0.288, 19.5, 0.47, 2.6], "60 to 80": [10.8, 0.226, 18.8, 0.48, 4.1], "80 to 100": [10.6, 0.178, 14.4, 0.52, 4.9], "100 to 120": [8.3, 0.135, 8.4, 0.46, 5.6], "120 to 140": [5.4, 0.088, 3.6, 0.33, 4.3], "140 to 160": [3.2, 0.061, 1.4, 0.25, 4.1], "160 to 180": [5.5, 0.056, 2.3, 0.24, 8.3], "180 to 200": [5.6, 0.041, 1.7, 0.22, 8.1], "200 to 220": [6.8, 0.036, 1.7, 0.19, 12.5], "220 to 240": [7.9, 0.035, 1.9, 0.21, 14.7], "240 to 260": [9.1, 0.035, 2.2, 0.21, 14.7], "260 to 280": [7.1, 0.027, 1.3, 0.16, 8.9], "280 to 300": [4.3, 0.018, 0.5, 0.09, 5.4], "300 to 320": [0.6, 0.008, 0.0, 0.06, 0.6]}}, "dielectric_response": {"method": "Perturbation theory in r²SCAN+rVV10 by our DFT code, on one shifted k-point, with the ions' part from the harmonic modes at Γ. One soft mode can dominate that part in a cell, so these are medians over cells 1, 2, 3, 4 and 5.", "known_error": "These weren't checked against measurements, and defect levels in a quenched cell's gap can inflate them. In 99 chalcogenide cells the electronic constant was a median 6% above that of a method in VASP, and the static one 9%. In cells 1, 2, 3, 4 and 5, the program warned that the k-points may be too few for this response.", "electronic_dielectric_constant": 13.8, "static_dielectric_constant": 20.7, "mean_born_charges_e": {"As": -0.33, "Ge": 1.82, "Se": -1.87}}, "run_times": ["r²SCAN+rVV10 relaxation, perturbation theory with a field and Allen–Feldman sums in our DFT code, 5 runs (100 atoms): 900 to 1,057 s each on 16 vCPUs (AMD EPYC).", "r²SCAN+rVV10 relaxation, perturbation theory and Allen–Feldman sums in our DFT code (100 atoms): 803 s on 16 vCPUs (AMD EPYC)."]}